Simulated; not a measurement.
{"film": "amorphous InGaZnO₄ (cooled at 3 K/ps)", "defect": "one added H", "method": "Plane-wave PAW DFT in VASP 6.6.1, with the potentials In_d, Ga_d_GW, Zn, O and H, at 450 eV, in a periodic amorphous cell of about 72 metal atoms, made self-consistent at the one k-point (¼, ¼, ¼). Each run begins with a rough one in PBEsol, which in a charged cell gives a BRMIX warning, as it starts from neutral atoms. Every run is a single point at a structure that r²SCAN relaxed in our DFT code, in a cell that a learned potential had quenched. A defect's structure is a minimum from a search about one site. It needn't be the lowest there, nor its charge the stable one. The cell has one defect for about 100 O, and a uniform background cancels any charge. Its O are matched to the perfect film's by the least movement, which also names any vacant site, and a distance from the defect is from the nearest of that site and its H. r²SCAN and LAK are meta-GGAs, and HSE06 is a screened hybrid. A shift is a core electron's binding energy, as XPS sees it, less its element's mean in the perfect cell. An initial-state shift has no hole, and is that of the depth of r²SCAN's 1s level, for the metals too. A shift with the hole comes from the cost in total energy of taking an electron from one atom's O 1s, In 3d, Ga 2p or Zn 2p shell and out of the cell, while the valence electrons relax, without spin, and the atoms and the other core electrons are held. That cost less the 1s level's depth is set against its mean over eight O, or two atoms of that metal, drawn at random from the perfect cell, and the difference is added to the initial-state shift. A defect's cell is aligned with the perfect one on the levels of the half of the atoms that lie furthest from the defect. The atoms described are any hydroxyl's O, the nearest metal to any H on metal and, where electrons are trapped, the nearby metal or pair of metals whose spheres gain most s electrons in r²SCAN. Beside an H, those must also match the metals that hold the electrons in our DFT code. If that leaves no O or no metal, the most changed one is added, which is that within 4 Å whose 1s level the defect moves most, up or down. In, Ga and Zn count as bonded to O within 2.65, 2.35 and 2.5 Å, and to H within 2.45, 2.2 and 2.25, and H to O within 1.3.", "film's_making": "The film is modelled by 8 cubic, periodic and stoichiometric cells of 168 atoms, with no surface and no hydrogen of their own. A learned potential cooled each from a melt, at 3 K/ps from 1,900 to 700 K, at no pressure. r²SCAN relaxed the cells to zero pressure, though a cube keeps a shear stress of about 1 GPa, and aged them: it put a vacancy (neutral, and +2) or a proton at each O, or a hydride beside each metal atom, relaxed, undid that and relaxed again, and kept any form that was over 0.04 eV lower with no O–O or metal–metal bond. A wider search can still find lower ones. A sputtered or ALD film isn't made so, and its structure may differ.", "known_errors": "An initial-state shift can have the wrong sign beside a defect: in our first 450 or so defects, r²SCAN's hole added 0.4 to 1.0 eV at a hydroxyl, and took 0.3 to 1.0 eV from a metal with trapped electrons, 0.2 ± 0.1 from a hydride's metal and 0.1 ± 0.2 from an O beside a vacancy. Beside a charged defect that was alone, with no free carriers, the shifts would be roughly 0.2 eV higher for each positive charge and lower for each negative one, which can be 100% of them, and that isn't added. The few drawn atoms leave the zero of the shifts with a hole unsure by about 0.04 eV, or 8% of a shift of 0.5 eV. In five defects' cells, a cutoff of 600 eV or four k-points moved r²SCAN's shifts by at most 0.01 eV, or 2% of their mean size. Between gases, such shifts were within about 5% of those of PySCF with all electrons, though each metal had only two or three gases. No larger cell was tried, and no second code has repeated a film.", "lab_check": "Against hydroxyls' measured O 1s shifts in eight crystalline hydroxides and oxyhydroxides, r²SCAN's were 14% (0.16 eV) off on average, mostly too small, which passes our bar of 25%. LAK's and HSE06's were 12% off. In amorphous InGaZnO₄, ZnGa₂O₄ and ZnAl₂O₄, seven separations of O 1s from a metal's line, less the same in that metal's own oxide, were 92% (0.23 eV) off in r²SCAN, which misses that bar, though the sources themselves scatter by 0.1 to 0.3 eV. The shifts of metal–metal bonds in GaSe and InSe had the right sign and were 33% too small, but are too few for a test. No shift at a vacancy or a hydride was checked.", "series": "XPS shifts: added H atoms in amorphous InGaZnO₄ (cooled at 3 K/ps)", "cell": {"name": "cell 1, site 114, from a later search", "atoms_with_no_defect": "In24 Ga24 Zn24 O96", "side_Å": 12.86, "film's_density_g/cm³": 5.88}, "charge": "+1", "hydrogen_is": "a hydroxyl", "atoms_within_4_Å_of_the_defect_or_described_below,_by_their_numbers_in_this_cell,_xyz_in_Å": "H 168: 0.00 0.00 0.00; O 109: 0.72 0.47 -0.48; O 110: -1.30 -1.26 0.11; Ga 33: 1.35 -0.95 -1.66; O 101: -1.05 0.81 2.19; Ga 44: -2.31 -0.05 1.19; O 158: -0.22 -0.65 -2.67; In 4: 1.94 1.91 0.50; O 114: -2.52 1.17 -0.33; Zn 63: 0.58 -0.25 2.79; O 164: 1.97 -2.06 -0.31; In 15: -1.92 0.69 -2.24; O 97: 1.65 1.24 2.45; Zn 69: -1.88 -2.28 -1.47; O 87: 0.30 -2.17 2.54; Zn 65: -1.72 2.87 0.30; O 128: 0.10 3.37 0.72; In 5: -1.46 -2.92 1.46; Ga 29: 1.62 -2.90 1.36; O 99: 2.48 0.29 -2.61; O 78: 3.77 0.54 0.12; O 83: 1.92 3.02 -1.41; In 8: 1.14 1.81 -3.24; O 123: -2.82 -1.56 2.34; Zn 60: 3.71 -1.40 0.36", "about_this_form": ["The film doesn't go back once this defect is undone, so its changes include a lasting rearrangement."], "atoms": [{"line": "O 1s of atom 109", "is": "a hydroxyl's O", "neighbours_(and_how_many_O_each_metal_has)": "Ga at 1.95 Å (5 O), In at 2.12 Å (6 O); H at 0.982 Å", "from_the_defect_Å": 0.98, "in_the_perfect_film": "Ga at 1.80 Å (4 O), In at 2.08 Å (6 O), In at 2.31 Å (5 O)", "moved_from_there_Å": 0.58, "initial-state_shift_in_r²SCAN_eV": 0.11, "of_which_the_change_from_the_perfect_film_eV": 0.75, "shift_with_the_hole_eV": {"r²SCAN": 0.77, "LAK": 0.91, "HSE06": 0.76}}, {"line": "In 3d of atom 8", "is": "the most changed metal within 4 Å", "neighbours": "O at 2.01, 2.02, 2.12, 2.33 and 2.43 Å; nearest metal In at 3.14 Å", "from_the_defect_Å": 3.89, "in_the_perfect_film": "O at 2.05, 2.07, 2.11, 2.29 and 2.31 Å; nearest metal In at 3.21 Å", "moved_from_there_Å": 0.38, "initial-state_shift_in_r²SCAN_eV": -0.01, "of_which_the_change_from_the_perfect_film_eV": 0.49, "shift_with_the_hole_eV": {"r²SCAN": -0.05, "LAK": -0.07, "HSE06": -0.06}}], "other_atoms_within_4_Å": {"columns": "the atom (and its neighbours), its distance from the defect in Å, its initial-state shift in r²SCAN, and the change in that from the perfect film, in eV", "rows": ["O 110 (InGaZn, was InGa2Zn) 1.82 -0.63 -0.75", "Ga 33 (5 O, was 4 O) 2.34 0.06 0.09", "O 101 (Ga2Zn) 2.56 -0.07 -0.25", "Ga 44 (5 O) 2.60 -0.41 -0.29", "O 158 (InGa2, was InGa2Zn) 2.75 0.06 0.08", "In 4 (6 O) 2.77 0.04 0.29", "O 114 (InGaZn2) 2.80 0.01 -0.01", "Zn 63 (4 O) 2.86 0.10 -0.13", "O 164 (Ga2Zn) 2.87 -0.26 -0.65", "In 15 (5 O) 3.04 -0.05 0.05", "O 97 (In2Zn) 3.20 -0.63 -0.14", "Zn 69 (4 O, was 5 O) 3.30 -0.24 -0.23", "O 87 (InGaZn2) 3.35 0.19 -0.26", "Zn 65 (4 O) 3.36 -0.01 -0.05", "O 128 (InZn3) 3.44 -0.11 0.08", "In 5 (6 O) 3.58 -0.69 -0.24", "Ga 29 (5 O) 3.59 -0.13 -0.39", "O 99 (InGaZn2, was InZn2) 3.61 0.17 1.10", "O 78 (In2Zn2) 3.81 0.20 0.04", "O 83 (In3Zn) 3.84 0.09 0.25", "O 123 (In2GaZn) 3.98 -0.54 -0.32", "Zn 60 (5 O, was 4 O) 3.99 -0.23 -0.47"]}, "initial-state_shifts_in_r²SCAN_of_the_cell's_95_O_other_than_a_hydroxyl's": {"mean_change_from_the_perfect_film_of_the_12_within_4_Å_eV": -0.07, "greatest_eV": {"here": 0.83, "at_the_same_sites_in_the_perfect_film": 0.87}, "number_over_+0.8_eV": {"here": 1, "at_the_same_sites_in_the_perfect_film": 1}}, "rough_addition_to_the_shifts_beside_the_defect_if_it_were_alone,_with_no_background_or_free_carriers,_as_a_point_charge_in_the_film's_calculated_static_permittivity_eV": 0.2, "mean_seconds_for_one_hole_on_16_vCPUs,_with_the_last_two_starting_from_r²SCAN's_orbitals": {"the start in PBEsol": 302, "r²SCAN": 468, "LAK": 517, "HSE06": 3210}, "run_times": ["r²SCAN ground state, with core levels and field gradients, in VASP, 2 runs (168 to 169 atoms): 471 to 804 s each on 16 vCPUs (AMD EPYC, Intel Xeon).", "single points with a core hole in r²SCAN, then LAK, then HSE06, in VASP, 2 runs (169 atoms): 4,046 to 4,952 s each on 16 vCPUs (AMD EPYC, Intel Xeon).", "LAK ground state, with core levels and field gradients, in VASP (169 atoms): 822 s on 16 vCPUs (Intel Xeon).", "HSE06 ground state, with core levels and field gradients, in VASP (169 atoms): 2,992 s on 16 vCPUs (Intel Xeon)."]}